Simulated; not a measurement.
{"formula": "Ca2Pd2AgAu5", "space_group": "P4/mbm", "property": "Mössbauer parameters", "of": {"nucleus": "197Au"}, "method": {"name": "r²SCAN", "program": "dft", "known_error": "Those of linear gold(I) were 11 to 38% too small, and those of square-planar gold(III) up to 1.9 mm/s off, most of all where the measured one is near zero."}, "notes": ["Spin–orbit coupling is left out, which can move the gradients at and beside Au. In our tests it moved some heavy elements' by next to nothing, and Bi's in Bi₂Se₃ by over half.", "Where the asymmetry is near 1, the signs and Vzz's axis say little.", "The line was fitted to shifts from −1.47 to +2.45 mm/s, so one outside that range may be further off."], "caution": "Some of these results are doubtful; see the notes after them.", "structure": {"cell": {"a": 9.567, "c": 4.234}, "sites": [["Ca", "4g", 0.1734, 0.6734, 0], ["Pd", "4g", 0.3744, 0.8744, 0], ["Ag", "2a", 0, 0, 0], ["Au", "2c", 0, 0.5, 0.5], ["Au", "8j", 0.0638, 0.2009, 0.5]], "relaxed_in": "r²SCAN", "starting_structure": "a calculated one from the Alexandria database"}, "values": {"sites": {"Au1": {"isomer_shift_mm_per_s": null, "quadrupole_splitting_mm_per_s": 2.76, "Vzz_1e21_V_per_m2": 24.8, "asymmetry": 0.56, "Vzz_axis": "at right angles to c"}, "Au2": {"isomer_shift_mm_per_s": null, "quadrupole_splitting_mm_per_s": -1.79, "Vzz_1e21_V_per_m2": -15.3, "asymmetry": 0.82, "Vzz_axis": "at right angles to c"}}}, "ground_state": {"method": "r²SCAN", "program": "dft", "energy_above_hull_meV_per_atom": 20, "magnetic_order": "none"}, "notes_on_the_results": {"notes": ["The parameters are for atoms at rest. Velocities are for the γ ray of 77.3 keV. The splitting has the sign of eQVzz, for the ground level's tabulated quadrupole moment Q of +547 mb (Stone, IAEA, INDC(NDS)-0833, 2021). A site's number counts its element's sites in the structure's order.", "At Au1 the isomer shift comes out as +2.63 mm/s.", "At Au2 the isomer shift comes out as +2.30 mm/s.", "At Au2, a coarser mesh of k-points changes the quadrupole splitting by 0.11 mm/s.", "By Löwdin's projections in the DFT code, Au1's d orbitals hold 9.71 electrons, and dxy + dx²−y² − (dxz + dyz)/2 − dz² is −0.02, with z along the axis of Vzz; Au2's d orbitals hold 9.75 electrons, and dxy + dx²−y² − (dxz + dyz)/2 − dz² is +0.01, with z along the axis of Vzz. These counts move charge from anions to cations, so they compare only between sites with like neighbours, and to about 0.03 electron. A positive imbalance makes Vzz more positive, but uneven p orbitals, which aren't counted, often outweigh it.", "The isomer shift is against a source in Pt, from the density at the nucleus by a straight line that is fitted to the measured shifts of 12 sites. It misses those by nearly a fifth of their range, so the shift isn't given as a value."]}, "run_times": {"this_property": ["r²SCAN single point with electric field gradients (20 atoms, 500 k-points): 2.5 min on 4 vCPUs (Intel Xeon).", "r²SCAN single point with electric field gradients on a coarser k-mesh as a check (20 atoms, 224 k-points): 1.8 min on 4 vCPUs (Intel Xeon).", "r²SCAN single point (20 atoms, 224 k-points): 28 s on 16 vCPUs (Intel Xeon).", "Together these used 25 vCPU-minutes."]}}